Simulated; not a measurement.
{"formula": "YbAl2", "space_group": "Fd-3m", "property": "relaxed structure and ground state", "method": {"name": "r²SCAN+D4", "program": "dft", "in_general": "The crystal is relaxed with density functional theory in a plane-wave PAW code, using r²SCAN+D4, with spin. That is r²SCAN, a meta-GGA functional, with the D4 correction for dispersion forces. DFT starts from a learned potential's guess (PET-MAD or PET-OMat) where that lies near the starting structure, and from the starting structure too where the guess goes far. A few collinear magnetic orders are tried wherever a moment survives, and the relaxation keeps the starting symmetry unless such an order lowers it. All this is at 0 K, for perfectly ordered crystals, without zero-point energy, spin–orbit coupling or a Hubbard U. D4 adds an attraction between pairs of atoms, whose strength goes by their elements, their numbers of neighbours and their estimated charges, and a term for triples. For many elements the pairs' strength can change abruptly with the number of neighbours, which put steps of up to 40 meV per atom in the energies of their measured crystals as we scaled the cells. Such steps turned up with Be, Na, Mg, K, Ca, Cr, Mn, Fe, Co, Ni, Rb, Sr, Tc, Ru, Pd, In, Sn, Cs, Ba, Eu, Re, Os, Tl and Pb, though seldom with some of them. Smaller ones, of up to about 7 meV per atom, also turned up with some of the other elements, most often Mo and W.", "caveats": ["r²SCAN binds trivalent Yb too weakly, by about 0.6 eV for each Yb atom beyond its usual error, and divalent YbCl₂ by 0.4, in our tests against measurement. It also puts Yb's filled 4f levels too high, which narrows the gap of a compound of divalent Yb or closes it."]}, "notes": ["r²SCAN binds trivalent Yb too weakly, by about 0.6 eV for each Yb atom beyond its usual error, and divalent YbCl₂ by 0.4, in our tests against measurement. It also puts Yb's filled 4f levels too high, which narrows the gap of a compound of divalent Yb or closes it."], "values": {"volume_Å3_per_atom": 19.75, "density_g_per_cm3": 6.36, "formation_energy_eV_per_atom": -0.494, "band_gap_eV": 0.0, "magnetic_order": "none"}, "structure": {"origin_choice": 2, "cell": {"a": 7.797}, "sites": [["Yb", "8a", 0.125, 0.125, 0.125], ["Al", "16d", 0.5, 0.5, 0.5]], "relaxed_in": "r²SCAN+D4", "starting_structure": "a calculated one from the Materials Project", "before_relaxation": {"space_group": "Fd-3m", "origin_choice": 2, "cell": {"a": 7.973}, "sites": [["Yb", "8a", 0.125, 0.125, 0.125], ["Al", "16d", 0.5, 0.5, 0.5]]}}, "notes_on_the_results": {"notes": ["Relaxed YbAl₂: space group Fd-3m, 6 atoms in the primitive cell, 19.75 Å³ per atom, 6.36 g/cm³", "Neighbours: Yb has 12 Al at 3.23 Å and 4 Yb at 3.38 Å. Al has 6 Al at 2.76 Å and 6 Yb at 3.23 Å [icosahedron].", "Formation energy: −0.494 eV per atom, from fcc Yb (space group Fm-3m) and fcc Al (space group Fm-3m).", "Magnetism: no moments. No lower state came from starting with parallel or opposed spins.", "Band gap (r²SCAN+D4): none, so it is a metal. The density of states at the Fermi level, averaged over about 0.1 eV, is 0.82 per eV per atom."]}, "run_times": {"this_calculation": ["r²SCAN+D4 single point, 9 runs (6 atoms): from 2 s (7×7×7 k-mesh, light settings) to 36 s (4×4×4 k-mesh, spin-polarised) on 4 vCPUs, summing to 1.9 min.", "r²SCAN+D4 single point, 3 runs (12 atoms, spin-polarised, light settings): from 15 s (256 k-points) to 29 s (216 k-points) on 16 vCPUs (AMD EPYC), summing to 72 s.", "r²SCAN+D4 relaxation (6 atoms, 7×7×7 k-mesh, 5 steps): 11 s on 4 vCPUs (AMD EPYC).", "r²SCAN+D4 single point with band energies (6 atoms, 7×7×7 k-mesh, bands at 72 k-points): 11 s on 4 vCPUs (Intel Xeon).", "Together these used 28 vCPU-minutes."]}}